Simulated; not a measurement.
{"material": "amorphous Si₈₁P₁₉ oxide", "nominal_atomic_percent": {"O": 67.69, "P": 6.14, "Si": 26.17}, "how_its_cells_were_made": "The learned potential PET-MAD-S 1.6 cooled 6 melts of about 99 atoms (starting temperature 4400 to 4500 K) at 97 to 99 K/ps, with its pressure corrected to DFT's, to 45% of their starting temperature, and then to 300 K in a few ps. VASP, in r²SCAN+rVV10 without spin, then relaxed each glass's atoms and volume at 0 K. Springs kept the hot anions from pairing. So fast a quench leaves more disorder than a real glass has, and the composition may really crystallise or unmix.", "cells": 6, "density": {"method": "The volume that VASP's r²SCAN+rVV10 gave after the learned potential's quench.", "known_error": "It was 4% from the measured density (root mean square) in 45 oxide glasses and dense films.", "g_per_cm3": 2.3}, "thermal_conductivity": {"method": "Calculated by the harmonic theory of Allen and Feldman, in r²SCAN+rVV10 without spin, by our plane-wave PAW DFT code. That relaxed each cell's atoms again at its volume, to 0.003 eV/Å, and found its force constants by perturbation theory, at 500 eV and Γ. They were interpolated to 4×4×4 wavevectors, with the long-ranged forces of the Born charges. A mode's diffusivity sums its couplings to the others by the heat flux, and we gave that sum's delta function a Gaussian's standard deviation of 1.5 to 1.6 meV, which is four spacings of the lower half of the modes. The modes have Bose–Einstein statistics, and the structure is frozen at every temperature. Anharmonicity, the long free paths of sound waves, any electrons' heat and a film's interfaces are left out.", "known_error": "It usually reads low, and it failed its check on films. For about 55 bulk oxide glasses at room temperature, it gave a median 0.8 of the measured value, and 0.65 to 1.1 for eight in ten. About a quarter of those were measured as diffusivities, which we multiplied by our own heat capacities. For 19 oxide and nitride films the median was 0.8 too, but that range was 0.5 to 1.6, and it predicted the changes between one laboratory's films no better than assuming none. In–Zn and In–Ga–Zn oxides read 0.45 to 0.75, and no oxide of Hf or Zr could be checked. Other temperatures are nearly unchecked, and the cold values can be much lower still, as Si₃N₄'s was at 100 K.", "numerical_tests": "In tests on three to fourteen oxide cells each, other k-points, a higher cutoff or HSE06 moved the value at 300 K by under 2%. Twice the atoms moved Al₂O₃'s by 2%, and SiO₂'s by −1 ± 8%. VASP's force constants, with our own sum, agreed within 3% in two cells.", "at_300_k_w_per_m_k": 0.849, "its_standard_error_over_the_cells": 0.03, "by_cell_at_300_k_w_per_m_k": {"1": 0.775, "2": 0.801, "3": 0.95, "4": 0.875, "5": 0.774, "6": 0.923}, "thermal_diffusivity_at_300_k_mm2_per_s": 0.505, "by_temperature_w_per_m_k": {"100 K": 0.42, "150 K": 0.583, "200 K": 0.699, "250 K": 0.784, "300 K": 0.849, "400 K": 0.94, "500 K": 0.998, "600 K": 1.04}}, "minimum_thermal_conductivity": {"method": "Cahill and Pohl's formula, for comparison, with the speeds of sound from Voigt's averages of VASP's r²SCAN+rVV10 elastic constants. For those a learned potential proposed how the ions follow a strain.", "known_error": "For about 75 oxides and nitrides, the value at 300 K was a median 1.0 times the measured one, and 0.7 to 1.6 for eight in ten. Such cells' Young's moduli average about a fifth under the measured ones, so the speeds are probably a tenth low.", "longitudinal_and_transverse_speeds_km_per_s": [5.59, 3.34], "at_300_k_w_per_m_k": 1.0, "at_high_temperature_w_per_m_k": 1.1}, "thermodynamics": {"method": "Our harmonic sums over the same r²SCAN+rVV10 modes of our DFT code, at constant volume.", "known_error": "They weren't checked against measurements. They leave out anharmonicity, expansion, the glass transition and the configurational entropy.", "heat_capacity_j_per_g_k": {"100 K": 0.261, "150 K": 0.408, "200 K": 0.533, "250 K": 0.639, "300 K": 0.729, "400 K": 0.868, "500 K": 0.964, "600 K": 1.03}, "vibrational_entropy_at_300_k_j_per_k_and_mole_of_atoms": 14.1, "zero_point_energy_mev_per_atom": 106.0}, "vibrations": {"method": "Our sums over the same harmonic r²SCAN+rVV10 modes and Allen–Feldman diffusivities of our DFT code, with the cells pooled. A participation ratio is 1 where all atoms share a mode's energy equally.", "known_error": "They weren't checked against measurements. In four cells of various glasses, VASP's wavenumbers agreed within about 5 cm⁻¹ (root mean square). So small a cell describes the lowest band poorly, and overstates a localised mode's participation ratio.", "columns": ["per cent of the modes", "their mean diffusivity in mm²/s", "per cent of the conductivity at 300 K", "their mean participation ratio at Γ", "per cent of the infrared intensity at Γ, by the Born charges of every cell"], "by_wavenumber_per_cm": {"0 to 100": [6.5, 0.863, 18.8, 0.45, 0.1], "100 to 200": [11.0, 0.741, 26.4, 0.51, 0.2], "200 to 300": [10.9, 0.593, 19.5, 0.48, 0.7], "300 to 400": [13.1, 0.437, 15.4, 0.48, 3.5], "400 to 500": [11.9, 0.311, 8.7, 0.46, 11.7], "500 to 600": [5.5, 0.274, 3.0, 0.38, 2.7], "600 to 700": [5.1, 0.332, 2.7, 0.37, 2.3], "700 to 800": [6.2, 0.317, 2.5, 0.32, 3.8], "800 to 900": [7.1, 0.176, 1.3, 0.24, 5.5], "900 to 1000": [3.0, 0.059, 0.1, 0.08, 12.9], "1000 to 1100": [7.9, 0.169, 0.7, 0.2, 38.9], "1100 to 1200": [7.1, 0.253, 0.7, 0.21, 12.2], "1200 to 1300": [2.9, 0.217, 0.2, 0.11, 3.2], "1300 to 1400": [1.6, 0.032, 0.0, 0.03, 2.4]}}, "dielectric_response": {"method": "Perturbation theory in r²SCAN+rVV10 by our DFT code, on a shifted 2×2×2 mesh, with the ions' part from the harmonic modes at Γ. One soft mode can dominate that part in a cell, so these are medians over every cell.", "known_error": "These weren't themselves checked against measurements. In 356 oxide cells both constants were a median 2% above those of a method in VASP, whose static constant erred by about 25% against measured oxides. That one was 1.6 to 1.8 times too high for five of nine films with much La or Zr, and only 0.4 to 0.6 of the four highest measured constants, those of Nb₂O₅, SrTa₂O₆, LaLuO₃ and a bismuth borate.", "electronic_dielectric_constant": 2.18, "static_dielectric_constant": 4.04, "mean_born_charges_e": {"O": -1.57, "P": 3.4, "Si": 3.25}}, "run_times": ["r²SCAN+rVV10 relaxation, perturbation theory with a field and Allen–Feldman sums in our DFT code, 6 runs (99 atoms): 384 to 491 s each on 16 vCPUs (AMD EPYC)."]}